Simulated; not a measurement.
{"formula": "Sr3SiO", "space_group": "Pnma", "property": "point defect", "of": {"defect": "O vacancy"}, "method": {"name": "r²SCAN+rVV10 supercell at one k-point, searched from several starting structures in PBEsol, corrected for its size, and set against HSE06's band edges", "program": "VASP 6.6.1, with our DFT code for the band edges and the permittivity, and pydefect 0.10.1 for the correction", "known_error": "Seven anion vacancies' levels were 0.6 eV from measured ones on average; formation energies were 0.5 eV off for Schottky and Frenkel pairs, nearly all in halides, and a like calculation of neutral oxygen vacancies was 0.8 eV off."}, "notes": ["Charges from +2 to 0 were calculated, in a supercell of 60 atoms whose images lie 10.0 Å apart. There, at one mean-value k-point, away from Γ, VASP relaxed five defect structures with PBEsol, and then, with r²SCAN+rVV10, the best at each charge that the defect held. A relaxation stops, often at its first step in the second functional, once it is predicted to gain under 4 meV more in the first or 8 meV in the second, and that gain is counted. One that runs out of steps may have up to 50 meV left. The size correction (after Kumagai and Oba) uses a static permittivity of 24 to 28 by axis, from our DFT code's perturbation theory with r²SCAN. That functional gives this crystal a direct gap of only 0.50 eV, so the permittivity is a rough one, from a coarse k-mesh that avoids the points of high symmetry.", "O₂ is taken as no richer than at 1000 K and 1 bar, and all else is at 0 K."], "caution": "Some of these results are doubtful; see the notes after them.", "structure": {"cell": {"a": 7.099, "b": 10.046, "c": 7.103}, "sites": [["Sr", "4c", 0.0069, 0.25, 0.0559], ["Sr", "8d", 0.2237, 0.0289, 0.7234], ["Si", "4c", 0.4811, 0.25, -0.0042], ["O", "4a", 0, 0, 0]], "relaxed_in": "r²SCAN+rVV10", "starting_structure": "a measured one from the Crystallography Open Database"}, "values": {"host_band_gap_eV": 0.7, "stable_charges": [1, 0], "further_charges_may_be_stable": true, "transition_levels": [{"charges": "+1/0", "above_valence_band_eV": 0.47, "below_conduction_band_eV": 0.23}], "formation_energy_with_fermi_level_at_valence_band_top_eV": {"+1": 0.45, "0": 0.92}, "formation_energy_with_fermi_level_in_mid_gap_eV": 0.8, "growth_for_these_energies": {"favours_the_defect": "most", "chemical_potentials_from_elements_at_0_K_eV": {"O": -6.2}, "in_equilibrium_with": ["elemental Sr", "solid Sr₂Si from the Materials Project"]}, "opposite_growth": {"chemical_potentials_from_elements_at_0_K_eV": {"O": -5.66}, "in_equilibrium_with": ["solid SrO from the Materials Project", "solid SrSi from the Materials Project"], "adds_to_formation_energy_eV": 0.54}, "unpaired_electrons": {"+1": 1, "0": 0}, "capture_of_a_carrier": {"charge_before": 0, "captures": "hole", "zero_phonon_line_eV": 0.47, "relaxation_energy_eV": 0.27, "mean_phonon_energy_meV": 25, "huang_rhys_factor": 10.6, "classical_barrier_to_nonradiative_capture_eV": 0.04, "emission_peak_if_radiative_eV": null, "emission_width_at_300_K_eV": null}}, "ground_state": {"method": "r²SCAN+rVV10", "program": "our DFT code", "energy_above_hull_meV_per_atom": 0, "magnetic_order": "none"}, "notes_on_the_results": {"notes": ["Aligned by the mean electrostatic potential, HSE06's valence-band top lies 0.18 eV below r²SCAN+rVV10's, and its conduction-band bottom 0.06 eV above r²SCAN+rVV10's, whose gap is 0.47 eV with the supercell's settings. Unless it is said below, a deep level stays put while those edges move, so its depth changes by that edge's shift.", "At a charge of +1, with one unpaired electron and 72% of the atoms' spin on six Sr, its 6 nearest Sr (at first 2.54 Å away) move about 0.1 Å outwards. At a charge of 0, its 6 nearest Sr (at first 2.54 Å away) move about 0.05 Å outwards.", "At a charge of 0 the defect can capture a hole from the valence-band top, which frees 0.47 eV. The atoms then move, by 2.3 amu^½ Å in mass-weighted distance, and give 0.27 eV to phonons, so the emission peaks at 0.21 eV. Of that relaxation, 0.10 eV is the correction for the cell's size, mostly for the ions' polarisation beyond it. The motion and its forces are only those within the cell. By the forces that set off that motion, the phonons' mean energy is 25 meV, and so the Huang–Rhys factor is 11. That makes the band 0.19 eV wide at half its height in the cold, and 0.29 eV at 300 K. The two states' parabolas cross 0.04 eV up, which is the classical barrier to capture without light. Any error in HSE06's gap passes into these energies. Stiff modes rule the phonons' mean energy, so the Huang–Rhys factor is a lower bound. By these energies so much of what the capture frees goes to phonons that it would hardly give light, so its peak and width are only for information. In our tests in GaN, this method's emission peaks were 0.15 to 0.9 eV too low.", "No run was made at a negative charge, since the search stops where PBEsol shows no level of the defect's own for more electrons, so such a state isn't ruled out.", "These numbers aren't settled, and are only for information. With the Fermi level at the valence-band top, the formation energy came out at 1.45 eV at a charge of +2.", "The remaining notes are on the crystal's structure and ground state.", "In r²SCAN+rVV10, a gap as narrow as this crystal's is often half the real one, or less."]}, "run_times": {"this_property": ["Our DFT code, r²SCAN single point, 2 runs (20 atoms): 13 s (24 k-points) and 24 s (72 k-points) on 4 vCPUs (AMD EPYC).", "Our DFT code, r²SCAN single point with band energies (20 atoms, 54 k-points, bands at 74 k-points): 15 s on 16 vCPUs (AMD EPYC).", "Our DFT code, r²SCAN single point with band energies, 2 runs (20 atoms): 17 s (54 k-points, bands at 5 k-points) and 17 s (32 k-points, bands at 4 k-points) on 4 vCPUs (AMD EPYC).", "Our DFT code, HSE06 single point (20 atoms, 32 k-points): 62 s on 32 vCPUs (AMD EPYC).", "Our DFT code, r²SCAN DFPT permittivity and Born charges with their ground state (20 atoms, 3×3×3 k-mesh): 3.2 min on 16 vCPUs (AMD EPYC).", "Our DFT code, r²SCAN DFPT Γ-point phonons with their ground state (20 atoms, 3×3×3 k-mesh): 28 min on 16 vCPUs (AMD EPYC).", "pydefect, finite-size charge corrections, 7 runs: 2 to 3 s each on 4 vCPUs, summing to 17 s.", "Its runs, timed or not, include those on the perfect crystal, and any on an element, but not those behind its hull of competing phases."]}}